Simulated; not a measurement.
{"material": "RuAl(110) on ZrO₂(110) (polar orthorhombic hafnia structure)", "family": "metal films on oxides and halides", "design": {"metal": "RuAl(110)", "substrate": "o-ZrO2(110)"}, "interface": "RuAl(110) on ZrO₂(110) (polar orthorhombic hafnia structure)", "metal_structure": "caesium chloride", "model": "A clean film on a clean face, at 0 K. It is strained to a common cell with at least six of its atoms to a layer, and never to a smaller one or a multiple of that, even where the two lattices match, so it usually meets the face at many different sites. The work of adhesion is the work to part them, or twice the metal's surface energy if that is less. The contact angle follows from it by the Young–Dupré equation.", "method": "r²SCAN+rVV10 with PAW at 450 eV, in the DFT code. The learned potential PET-MAD searched for the face's reconstruction and the film's placing, and DFT relaxed the lowest that it found, with the ceramic's lower half held and the film's outer layers rigid. There is no dipole correction. Each material's crystal and surface energy, and an insulator's band edges, were calculated once beforehand, and aren't among this design's timed runs.", "check_against_measurements": {"summary": "The work of adhesion was compared with published wetting, mostly read at second hand (Harding 1970, Ogino 1973, Li 1992, Gladkikh 2015, and others). Nearly all is of liquid drops, whose works were divided by 0.78, the median ratio of the liquids' measured tensions to the calculated surface energies. On 46 pairs, changes were 0.73 J/m² off, against 0.84 for predicting none, but changes of substrate alone were no better than predicting none, and Fe, Co and Ni on silica came out about 1 J/m² too low. So the least change is supported only for a change of metal. A single contact angle, fitted to all pairs, does better, at 0.60. Pairs that reacted in the laboratory were left out, though some are allowed here, such as Ti on MgO. The angle was not scored, and the height and the barrier are unchecked. Three pairs that were found later, on Y₂O₃ and BaTiO₃, were missed by 0.4 to 0.6 J/m², and leave those figures nearly as they are. Only 16 of the listed crystals were compared, so the rest are unchecked, as are films of Sb, Bi and compounds.", "properties": {"work of adhesion": {"bar": "missed, with an error in a change of 0.73 J/m² where at most 0.45 was allowed, and 73% of signs right where 80% were needed", "least_change_taken_as_resolved": "0.8 J/m²"}}, "failed": {"a work of adhesion's change between two substrates": "an error in a change of 0.68 J/m², against a bar of 0.45 and 0.60 for predicting no change"}}, "warnings": ["The film is perfectly ordered, and none of its elements is let gather at a face. Its contact angle is only formal."], "caution": "Some of these results are doubtful; see the notes after them.", "work_of_adhesion_J_per_m2": 1.76, "work_to_part_J_per_m2": 1.76, "work_to_part_before_sides_relax_J_per_m2": 2.63, "work_to_part_by_PET_MAD_J_per_m2": 1.48, "given_back_as_sides_relax_J_per_m2": {"film": 0.23, "ceramic": 0.64}, "contact_angle_degrees": 110, "metal_surface_energy_J_per_m2": 2.7, "ceramic_surface_energy_mean_of_both_faces_J_per_m2": 1.87, "first_layer_above_highest_ceramic_atom_angstrom": 1.8, "first_layer_to_nearest_ceramic_atom": {"Al–O": {"least_angstrom": 1.9, "mean_angstrom": 2.42, "film_atoms": 3, "film_atoms_near_the_least": 2, "near_means_within_angstrom": 0.35}, "Al–Zr": {"least_angstrom": 2.9, "mean_angstrom": 3.06, "film_atoms": 3, "film_atoms_near_the_least": 3, "near_means_within_angstrom": 0.35}, "Ru–O": {"least_angstrom": 2.09, "mean_angstrom": 2.48, "film_atoms": 3, "film_atoms_near_the_least": 1, "near_means_within_angstrom": 0.35}, "Ru–Zr": {"least_angstrom": 2.63, "mean_angstrom": 2.99, "film_atoms": 3, "film_atoms_near_the_least": 1, "near_means_within_angstrom": 0.35}}, "in_the_top_angstrom_of_a_cell_of_the_bare_face": "4 O and 2 Zr", "area_angstrom2": 37.2, "film_principal_strains": [0.0021, -0.014], "angle_as_laid_between_film_shortest_in_plane_bond_and_face_shortest_repeat_degrees": 0.0, "k_mesh": [5, 4, 1], "electron_barrier_with_HSE06_edges_eV": 2.01, "ceramic_HSE06_gap_on_its_mesh_eV": 5.52, "barrier_range_over_the_middle_atoms_eV": 0.41, "barrier_definition": "The bulk's HSE06 conduction edge, lined up on the electrostatic potential at the slab's middle atoms, less the slab's r²SCAN+rVV10 Fermi level. The range is the span of those atoms' line-ups. That span is between single sites of a thin, relaxed slab, and isn't the mean's error. In 173 test designs the innermost atoms alone moved the mean by at most about 0.25 eV.", "bulk_HSE06_and_r2SCAN_edges_seconds_on_16_CPUs": 137, "crystals": ["ZrO₂ is indexed in Pca21, with a = 5.271 Å, b = 5.061 Å, c = 5.084 Å, as DFT relaxed it. It started from the Materials Project's entry mp-556605, which PET-MAD relaxed first.", "RuAl is indexed in Pm-3m, with a = 2.977 Å, as DFT relaxed it. It started from the Crystallography Open Database's entry 1527371, which PET-MAD relaxed first."], "structure_relaxed_by_PET_MAD": {"cell_angstrom": [[0.0, 5.084, 0.0], [-7.308, 0.0, 0.0], [0.0, 0.0, 28.891]], "elements": ["O", "O", "O", "Zr", "Zr", "O", "O", "Zr", "Zr", "O", "O", "O", "O", "O", "O", "Zr", "Zr", "O", "O", "Zr", "Zr", "O", "O", "O", "O", "O", "O", "Zr", "Zr", "O", "O", "Zr", "Zr", "O", "O", "O", "Al", "Al", "Al", "Ru", "Ru", "Ru", "Al", "Al", "Al", "Ru", "Ru", "Ru", "Al", "Al", "Al", "Ru", "Ru", "Ru", "Al", "Al", "Al", "Ru", "Ru", "Ru"], "positions_angstrom": [[-2.486, 1.207, 5.5], [-6.895, 3.432, 5.522], [-2.376, 3.839, 5.686], [-4.077, 0.016, 5.941], [-0.707, 5.009, 5.969], [-5.995, 0.846, 6.035], [-4.48, 3.279, 6.818], [-2.503, 2.534, 7.251], [-6.332, 2.565, 7.267], [-0.806, 1.271, 7.598], [-3.681, 0.742, 7.717], [-0.748, 3.832, 7.718], [-5.965, 1.264, 9.092], [-3.103, 3.255, 9.13], [-5.863, 3.813, 9.201], [-0.378, 0.022, 9.422], [-4.197, 5.067, 9.591], [-2.206, 0.711, 10.001], [-0.698, 3.254, 10.469], [-6.031, 2.538, 10.88], [-2.506, 2.532, 11.049], [-4.366, 1.258, 11.265], [-7.137, 0.746, 11.347], [-4.231, 3.807, 11.371], [-2.265, 1.251, 12.863], [-6.562, 3.281, 12.741], [-2.05, 3.808, 12.841], [-3.897, -0.06, 13.062], [-0.392, 5.069, 13.162], [-5.663, 0.678, 13.702], [-4.176, 3.239, 14.161], [-2.175, 2.533, 14.623], [-6.064, 2.514, 14.607], [-0.522, 1.271, 14.801], [-3.217, 0.624, 15.367], [-0.439, 3.772, 14.912], [-10.12, 4.743, 16.933], [-7.697, 6.39, 16.968], [-12.598, 8.327, 17.286], [-10.272, 7.324, 17.093], [-7.686, 3.864, 16.973], [-12.528, 5.826, 17.06], [-11.401, 6.514, 19.231], [-8.928, 8.186, 19.137], [-13.806, 4.829, 19.144], [-8.932, 5.636, 19.105], [-13.84, 7.354, 19.206], [-11.325, 3.991, 19.202], [-10.156, 4.814, 21.286], [-7.72, 6.509, 21.286], [-12.592, 8.204, 21.286], [-10.156, 7.356, 21.286], [-7.72, 3.967, 21.286], [-12.592, 5.661, 21.286], [-11.374, 6.509, 23.391], [-8.938, 8.204, 23.391], [-13.81, 4.814, 23.391], [-8.938, 5.661, 23.391], [-13.81, 7.356, 23.391], [-11.374, 3.967, 23.391]]}, "structure_relaxed_by_DFT": {"cell_angstrom": [[0.0, 5.084, 0.0], [-7.308, 0.0, 0.0], [0.0, 0.0, 28.891]], "elements": ["O", "O", "O", "Zr", "Zr", "O", "O", "Zr", "Zr", "O", "O", "O", "O", "O", "O", "Zr", "Zr", "O", "O", "Zr", "Zr", "O", "O", "O", "O", "O", "O", "Zr", "Zr", "O", "O", "Zr", "Zr", "O", "O", "O", "Al", "Al", "Al", "Ru", "Ru", "Ru", "Al", "Al", "Al", "Ru", "Ru", "Ru", "Al", "Al", "Al", "Ru", "Ru", "Ru", "Al", "Al", "Al", "Ru", "Ru", "Ru"], "positions_angstrom": [[-2.486, 1.207, 5.5], [-6.895, 3.432, 5.522], [-2.376, 3.839, 5.686], [-4.077, 0.016, 5.941], [-0.707, 5.009, 5.969], [-5.995, 0.846, 6.035], [-4.48, 3.279, 6.818], [-2.503, 2.534, 7.251], [-6.332, 2.565, 7.267], [-0.806, 1.271, 7.598], [-3.681, 0.742, 7.717], [-0.748, 3.832, 7.718], [-5.965, 1.264, 9.092], [-3.103, 3.255, 9.13], [-5.863, 3.813, 9.201], [-0.378, 0.022, 9.422], [-4.197, 5.067, 9.591], [-2.206, 0.711, 10.001], [-0.696, 3.243, 10.441], [-6.027, 2.537, 10.883], [-2.508, 2.545, 11.06], [-4.359, 1.267, 11.263], [-7.114, 0.726, 11.333], [-4.231, 3.818, 11.364], [-2.215, 1.258, 12.815], [-6.572, 3.268, 12.722], [-2.043, 3.812, 12.818], [-3.87, -0.04, 13.09], [-0.386, 5.068, 13.164], [-5.663, 0.667, 13.708], [-4.171, 3.212, 14.107], [-2.179, 2.528, 14.595], [-6.048, 2.519, 14.584], [-0.509, 1.26, 14.83], [-3.134, 0.561, 15.21], [-0.438, 3.762, 14.875], [-10.148, 4.712, 16.84], [-7.75, 6.338, 16.842], [-12.607, 8.385, 17.269], [-10.316, 7.288, 17.075], [-7.685, 3.835, 16.966], [-12.569, 5.861, 17.087], [-11.412, 6.534, 19.242], [-8.936, 8.189, 19.122], [-13.828, 4.819, 19.145], [-8.946, 5.647, 19.05], [-13.853, 7.34, 19.151], [-11.322, 4.007, 19.153], [-10.165, 4.824, 21.243], [-7.729, 6.519, 21.243], [-12.6, 8.213, 21.243], [-10.164, 7.366, 21.243], [-7.729, 3.976, 21.243], [-12.6, 5.671, 21.243], [-11.382, 6.519, 23.348], [-8.947, 8.213, 23.348], [-13.818, 4.824, 23.348], [-8.947, 5.671, 23.348], [-13.818, 7.366, 23.348], [-11.382, 3.976, 23.348]]}, "notes_on_the_results": {"warnings": ["The ceramic's top, from which the height is taken, is at its highest O, and 0.25 Å above the bare face's. Of the atoms in its outer 1 Å, 1 of 4 O has risen by 0.27 Å, 1 of 2 Zr has risen by 0.11 Å and 1 of 4 O has sunk by 0.32 Å. The rest have kept their heights within 0.1 Å."]}, "run_times": ["search of a film's placings with PET-MAD (60 atoms): 50 s on 16 vCPUs (AMD EPYC).", "r²SCAN+rVV10 relaxation of a slab, 5 runs (24 to 60 atoms): 35 to 114 s each on 16 vCPUs (AMD EPYC, Intel Xeon).", "r²SCAN+rVV10 levels of a slab (60 atoms): 35 s on 16 vCPUs (AMD EPYC)."]}